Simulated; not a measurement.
{"series": "Ions by the loss of X from OsX, in the gas", "what_changes": "the ligand X", "about": "These values are gathered from the members' own records, and the series may have further members that aren't given here. A pair of members is compared in the methods that have both. The methods disagree on it if two put it in opposite orders, each by more than any stated margin, and it's otherwise too close to tell if one is within that margin. Signs are counted likewise. A percentage is null where the mean size is within the margin. Agreement between methods doesn't show that they're right.", "quantities": [{"quantity": "the threshold at 0 K of dissociative attachment, with the electron on what is lost, in eV", "methods_and_checks": ["A threshold is the least energy that an electron has to bring for the parts at rest, with no barrier or resonance calculated, and a negative one means that the step gives out energy. Single points in PySCF, in a triple-zeta basis with diffuse functions (quadruple zeta for CCSD(T)), on ωB97X-D3(BJ) structures, with a shared spin–orbit shift and, unless the value is vertical, zero-point energy. A member may never have been made. Each ion has the lowest form that any start reached. Other isomers weren't searched for, and may lie lower. Thresholds of attachment aren't checked against measurements."], "members": [{"member": "e⁻ + OsCp → Os + Cp⁻ (X = Cp)", "note": "OsCp keeps 2 imaginary modes, of up to 76i cm⁻¹, which pushing the atoms that way didn't remove.", "ωB97M-V": 1.27, "PBE0-D3(BJ)": 1.74, "r²SCAN-D4": 1.81, "B2GP-PLYP-D3(BJ)": 1.78, "CCSD(T)": 1.6}, {"member": "e⁻ + OsH → Os + H⁻ (X = H)", "ωB97M-V": 1.82, "PBE0-D3(BJ)": 2.06, "r²SCAN-D4": 2.09, "B2GP-PLYP-D3(BJ)": 2.0, "CCSD(T)": 1.77}, {"member": "e⁻ + OsMe → Os + CH3⁻ (X = Me)", "ωB97M-V": 2.37, "PBE0-D3(BJ)": 2.69, "r²SCAN-D4": 2.83, "B2GP-PLYP-D3(BJ)": 2.53, "CCSD(T)": 2.31}, {"member": "e⁻ + OsF → Os + F⁻ (X = F)", "note": "The spin–orbit shift, which is only rough for a transition metal's ions, is 0.35 eV for this value.", "ωB97M-V": 1.03, "PBE0-D3(BJ)": 1.22, "r²SCAN-D4": 1.53, "B2GP-PLYP-D3(BJ)": 0.97, "CCSD(T)": 0.9}, {"member": "e⁻ + OsCl → Os + Cl⁻ (X = Cl)", "note": "The spin–orbit shift, which is only rough for a transition metal's ions, is 0.31 eV for this value.", "ωB97M-V": -0.06, "PBE0-D3(BJ)": 0.21, "r²SCAN-D4": 0.39, "B2GP-PLYP-D3(BJ)": 0.03, "CCSD(T)": -0.14}, {"member": "e⁻ + OsBr → Os + Br⁻ (X = Br)", "note": "The spin–orbit shift, which is only rough for a transition metal's ions, is 0.31 eV for this value.", "ωB97M-V": -0.34, "PBE0-D3(BJ)": -0.07, "r²SCAN-D4": 0.08, "B2GP-PLYP-D3(BJ)": -0.21, "CCSD(T)": -0.42}, {"member": "e⁻ + OsI → Os + I⁻ (X = I)", "note": "The spin–orbit shift, which is only rough for a transition metal's ions, is 0.31 eV for this value. In r²SCAN-D4, OsI slid away from the electronic state that it started in.", "ωB97M-V": -0.6, "PBE0-D3(BJ)": -0.39, "r²SCAN-D4": -0.22, "B2GP-PLYP-D3(BJ)": -0.5, "CCSD(T)": -0.73}, {"member": "e⁻ + Os(OH) → Os + OH⁻ (X = OH, hydroxo)", "note": "The spin–orbit shift, which is only rough for a transition metal's ions, is 0.33 eV for this value.", "ωB97M-V": 1.86, "PBE0-D3(BJ)": 2.14, "r²SCAN-D4": 2.39, "B2GP-PLYP-D3(BJ)": 1.9, "CCSD(T)": 1.74}], "agreement": {"margin": 0.05, "all methods": {"on_each_member's_sign": {"agree": 6, "disagree": 2}, "on_each_pair's_order": {"agree": 27, "disagree": 1}}, "PBE0-D3(BJ) against ωB97M-V": {"on_each_member's_sign": {"agree": 7, "disagree": 1}, "on_each_pair's_order": {"agree": 27, "disagree": 0, "too_close_to_tell": 1}, "mean_difference": 0.281, "mean_absolute_difference_as_percent_of_the_mean_size": 24.1, "mean_absolute_difference_in_changes_between_members_as_percent_of_their_mean_size": 7.0}, "r²SCAN-D4 against ωB97M-V": {"on_each_member's_sign": {"agree": 6, "disagree": 2}, "on_each_pair's_order": {"agree": 27, "disagree": 0, "too_close_to_tell": 1}, "mean_difference": 0.444, "mean_absolute_difference_as_percent_of_the_mean_size": 38.0, "mean_absolute_difference_in_changes_between_members_as_percent_of_their_mean_size": 7.7}, "B2GP-PLYP-D3(BJ) against ωB97M-V": {"on_each_member's_sign": {"agree": 7, "disagree": 0, "too_close_to_tell": 1}, "on_each_pair's_order": {"agree": 27, "disagree": 0, "too_close_to_tell": 1}, "mean_difference": 0.144, "mean_absolute_difference_as_percent_of_the_mean_size": 13.6, "mean_absolute_difference_in_changes_between_members_as_percent_of_their_mean_size": 13.1}, "CCSD(T) against ωB97M-V": {"on_each_member's_sign": {"agree": 8, "disagree": 0}, "on_each_pair's_order": {"agree": 27, "disagree": 0, "too_close_to_tell": 1}, "mean_difference": -0.04, "mean_absolute_difference_as_percent_of_the_mean_size": 10.5, "mean_absolute_difference_in_changes_between_members_as_percent_of_their_mean_size": 10.1}}}, {"quantity": "the threshold at 0 K of dissociative ionisation, in eV", "methods_and_checks": ["A threshold is the least energy that an electron has to bring for the parts at rest, with no barrier or resonance calculated, and a negative one means that the step gives out energy. Single points in PySCF, in a triple-zeta basis with diffuse functions (quadruple zeta for CCSD(T)), on ωB97X-D3(BJ) structures, with a shared spin–orbit shift and, unless the value is vertical, zero-point energy. A member may never have been made. Each ion has the lowest form that any start reached. Other isomers weren't searched for, and may lie lower. The check that follows covers only the members that are marked as within it. On 16 measured thresholds of dissociative ionisation (of halomethanes, three hydrides and three carbonyls), ωB97M-V is off by a mean of 0.25 eV (2.1%), which passes the limit of 3% that was set beforehand, as do its trends."], "members": [{"member": "e⁻ + OsCp → Os⁺ + Cp + 2 e⁻ (X = Cp)", "note": "CCSD(T) is unsure, since its triples move it by 0.87 eV for this value. OsCp keeps 2 imaginary modes, of up to 76i cm⁻¹, which pushing the atoms that way didn't remove.", "ωB97M-V": 11.59, "PBE0-D3(BJ)": 11.66, "r²SCAN-D4": 11.73, "B2GP-PLYP-D3(BJ)": 12.02, "CCSD(T)": 11.75}, {"member": "e⁻ + OsH → Os⁺ + H + 2 e⁻ (X = H)", "ωB97M-V": 11.13, "PBE0-D3(BJ)": 10.82, "r²SCAN-D4": 11.0, "B2GP-PLYP-D3(BJ)": 10.91, "CCSD(T)": 10.83}, {"member": "e⁻ + OsMe → Os⁺ + CH3 + 2 e⁻ (X = Me)", "ωB97M-V": 10.96, "PBE0-D3(BJ)": 10.8, "r²SCAN-D4": 10.93, "B2GP-PLYP-D3(BJ)": 10.88, "CCSD(T)": 10.7}, {"member": "e⁻ + OsF → Os⁺ + F + 2 e⁻ (X = F)", "note": "The spin–orbit shift, which is only rough for a transition metal's ions, is 0.37 eV for this value.", "ωB97M-V": 12.9, "PBE0-D3(BJ)": 12.62, "r²SCAN-D4": 13.04, "B2GP-PLYP-D3(BJ)": 12.72, "CCSD(T)": 12.58}, {"member": "e⁻ + OsCl → Os⁺ + Cl + 2 e⁻ (X = Cl)", "note": "The spin–orbit shift, which is only rough for a transition metal's ions, is 0.29 eV for this value.", "ωB97M-V": 12.07, "PBE0-D3(BJ)": 11.91, "r²SCAN-D4": 12.19, "B2GP-PLYP-D3(BJ)": 11.93, "CCSD(T)": 11.72}, {"member": "e⁻ + OsBr → Os⁺ + Br + 2 e⁻ (X = Br)", "note": "The spin–orbit shift, which is only rough for a transition metal's ions, is 0.18 eV for this value.", "ωB97M-V": 11.43, "PBE0-D3(BJ)": 11.37, "r²SCAN-D4": 11.64, "B2GP-PLYP-D3(BJ)": 11.42, "CCSD(T)": 11.17}, {"member": "e⁻ + OsI → Os⁺ + I + 2 e⁻ (X = I)", "note": "In r²SCAN-D4, OsI slid away from the electronic state that it started in.", "ωB97M-V": 10.86, "PBE0-D3(BJ)": 10.76, "r²SCAN-D4": 11.02, "B2GP-PLYP-D3(BJ)": 10.81, "CCSD(T)": 10.55}, {"member": "e⁻ + Os(OH) → Os⁺ + OH + 2 e⁻ (X = OH, hydroxo)", "note": "The spin–orbit shift, which is only rough for a transition metal's ions, is 0.35 eV for this value.", "ωB97M-V": 12.1, "PBE0-D3(BJ)": 11.9, "r²SCAN-D4": 12.23, "B2GP-PLYP-D3(BJ)": 12.03, "CCSD(T)": 11.85}], "agreement": {"margin": 0.05, "all methods": {"on_each_member's_sign": {"agree": 8, "disagree": 0}, "on_each_pair's_order": {"agree": 22, "disagree": 2, "too_close_to_tell": 4}}, "PBE0-D3(BJ) against ωB97M-V": {"on_each_member's_sign": {"agree": 8, "disagree": 0}, "on_each_pair's_order": {"agree": 25, "disagree": 0, "too_close_to_tell": 3}, "mean_difference": -0.15, "mean_absolute_difference_as_percent_of_the_mean_size": 1.4, "mean_absolute_difference_in_changes_between_members_as_percent_of_their_mean_size": 17.7}, "r²SCAN-D4 against ωB97M-V": {"on_each_member's_sign": {"agree": 8, "disagree": 0}, "on_each_pair's_order": {"agree": 25, "disagree": 1, "too_close_to_tell": 2}, "mean_difference": 0.0925, "mean_absolute_difference_as_percent_of_the_mean_size": 1.1, "mean_absolute_difference_in_changes_between_members_as_percent_of_their_mean_size": 14.8}, "B2GP-PLYP-D3(BJ) against ωB97M-V": {"on_each_member's_sign": {"agree": 8, "disagree": 0}, "on_each_pair's_order": {"agree": 24, "disagree": 1, "too_close_to_tell": 3}, "mean_difference": -0.04, "mean_absolute_difference_as_percent_of_the_mean_size": 1.3, "mean_absolute_difference_in_changes_between_members_as_percent_of_their_mean_size": 24.7}, "CCSD(T) against ωB97M-V": {"on_each_member's_sign": {"agree": 8, "disagree": 0}, "on_each_pair's_order": {"agree": 26, "disagree": 0, "too_close_to_tell": 2}, "mean_difference": -0.236, "mean_absolute_difference_as_percent_of_the_mean_size": 2.4, "mean_absolute_difference_in_changes_between_members_as_percent_of_their_mean_size": 17.9}}}, {"quantity": "the threshold at 0 K of dissociative attachment, with the electron on what remains, in eV", "methods_and_checks": ["A threshold is the least energy that an electron has to bring for the parts at rest, with no barrier or resonance calculated, and a negative one means that the step gives out energy. Single points in PySCF, in a triple-zeta basis with diffuse functions (quadruple zeta for CCSD(T)), on ωB97X-D3(BJ) structures, with a shared spin–orbit shift and, unless the value is vertical, zero-point energy. A member may never have been made. Each ion has the lowest form that any start reached. Other isomers weren't searched for, and may lie lower. Thresholds of attachment aren't checked against measurements."], "members": [{"member": "e⁻ + OsCp → Os⁻ + Cp (X = Cp)", "note": "OsCp keeps 2 imaginary modes, of up to 76i cm⁻¹, which pushing the atoms that way didn't remove.", "ωB97M-V": 2.3, "PBE0-D3(BJ)": 2.45, "r²SCAN-D4": 2.33, "B2GP-PLYP-D3(BJ)": 2.73, "CCSD(T)": 2.49}, {"member": "e⁻ + OsH → Os⁻ + H (X = H)", "ωB97M-V": 1.84, "PBE0-D3(BJ)": 1.61, "r²SCAN-D4": 1.6, "B2GP-PLYP-D3(BJ)": 1.62, "CCSD(T)": 1.58}, {"member": "e⁻ + OsMe → Os⁻ + CH3 (X = Me)", "ωB97M-V": 1.68, "PBE0-D3(BJ)": 1.59, "r²SCAN-D4": 1.53, "B2GP-PLYP-D3(BJ)": 1.59, "CCSD(T)": 1.45}, {"member": "e⁻ + OsF → Os⁻ + F (X = F)", "note": "The spin–orbit shift, which is only rough for a transition metal's ions, is 0.30 eV for this value.", "ωB97M-V": 3.62, "PBE0-D3(BJ)": 3.41, "r²SCAN-D4": 3.65, "B2GP-PLYP-D3(BJ)": 3.43, "CCSD(T)": 3.33}, {"member": "e⁻ + OsCl → Os⁻ + Cl (X = Cl)", "note": "The spin–orbit shift, which is only rough for a transition metal's ions, is 0.22 eV for this value.", "ωB97M-V": 2.78, "PBE0-D3(BJ)": 2.7, "r²SCAN-D4": 2.79, "B2GP-PLYP-D3(BJ)": 2.64, "CCSD(T)": 2.47}, {"member": "e⁻ + OsBr → Os⁻ + Br (X = Br)", "note": "The spin–orbit shift, which is only rough for a transition metal's ions, is 0.11 eV for this value.", "ωB97M-V": 2.14, "PBE0-D3(BJ)": 2.16, "r²SCAN-D4": 2.24, "B2GP-PLYP-D3(BJ)": 2.13, "CCSD(T)": 1.92}, {"member": "e⁻ + OsI → Os⁻ + I (X = I)", "note": "In r²SCAN-D4, OsI slid away from the electronic state that it started in.", "ωB97M-V": 1.58, "PBE0-D3(BJ)": 1.55, "r²SCAN-D4": 1.62, "B2GP-PLYP-D3(BJ)": 1.52, "CCSD(T)": 1.29}, {"member": "e⁻ + Os(OH) → Os⁻ + OH (X = OH, hydroxo)", "ωB97M-V": 2.82, "PBE0-D3(BJ)": 2.69, "r²SCAN-D4": 2.83, "B2GP-PLYP-D3(BJ)": 2.74, "CCSD(T)": 2.6}], "agreement": {"margin": 0.05, "all methods": {"on_each_member's_sign": {"agree": 8, "disagree": 0}, "on_each_pair's_order": {"agree": 22, "disagree": 2, "too_close_to_tell": 4}}, "PBE0-D3(BJ) against ωB97M-V": {"on_each_member's_sign": {"agree": 8, "disagree": 0}, "on_each_pair's_order": {"agree": 25, "disagree": 0, "too_close_to_tell": 3}, "mean_difference": -0.075, "mean_absolute_difference_as_percent_of_the_mean_size": 5.0, "mean_absolute_difference_in_changes_between_members_as_percent_of_their_mean_size": 17.9}, "r²SCAN-D4 against ωB97M-V": {"on_each_member's_sign": {"agree": 8, "disagree": 0}, "on_each_pair's_order": {"agree": 25, "disagree": 1, "too_close_to_tell": 2}, "mean_difference": -0.0212, "mean_absolute_difference_as_percent_of_the_mean_size": 3.3, "mean_absolute_difference_in_changes_between_members_as_percent_of_their_mean_size": 14.9}, "B2GP-PLYP-D3(BJ) against ωB97M-V": {"on_each_member's_sign": {"agree": 8, "disagree": 0}, "on_each_pair's_order": {"agree": 24, "disagree": 1, "too_close_to_tell": 3}, "mean_difference": -0.045, "mean_absolute_difference_as_percent_of_the_mean_size": 6.5, "mean_absolute_difference_in_changes_between_members_as_percent_of_their_mean_size": 24.8}, "CCSD(T) against ωB97M-V": {"on_each_member's_sign": {"agree": 8, "disagree": 0}, "on_each_pair's_order": {"agree": 26, "disagree": 0, "too_close_to_tell": 2}, "mean_difference": -0.204, "mean_absolute_difference_as_percent_of_the_mean_size": 10.7, "mean_absolute_difference_in_changes_between_members_as_percent_of_their_mean_size": 17.8}}}]}